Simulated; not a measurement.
{"formula": "NaPdPtO4", "space_group": "Imma", "property": "magnetic ordering temperature, exchange couplings and magnons", "method": {"name": "r²SCAN fit to collinear orders' energies, with a classical Monte Carlo", "program": "The DFT code and UppASD 6.0.2", "known_error": "On insulators in our tests, it came within a quarter of the measured ordering temperature for 8 of 17, and was mostly too high."}, "notes": ["The couplings are from the energies of collinear orders, with the relaxed crystal held. 15 runs were made, in cells of up to 28 atoms. The k-meshes have 63 to 125 points.", "The magnons are from linear spin-wave theory without anisotropy.", "The Curie–Weiss temperature is much rougher than an ordering temperature, and can have the wrong sign where couplings compete.", "A coupling's neighbours are the number of such pairs that an atom of its first site has, on average.", "With the same couplings, quantum spins S would have mean-field and Curie–Weiss temperatures (S + 1)/S times as large as these classical ones.", "The values leave out spin–orbit coupling.", "The remaining notes are on the crystal's structure and ground state.", "r²SCAN can choose the wrong magnetic order, or give one to a crystal that really has none."], "caution": "The crystal's structure or ground state is in some doubt; see the notes after the results.", "values": {"neel_temperature_K": 38, "mean_field_temperature_K": 51, "curie_weiss_temperature_K": -29, "model_keeps_the_order": true, "magnon_bandwidth_meV": 33, "fastest_magnon_speed_km_per_s": 15, "slowest_magnon_speed_km_per_s": 9.8, "mean_spins_with_what_they_induce_μB": {"Pd": 1.0}, "chief_couplings": [{"pair": "Pd–Pd", "distance_Å": 3.05, "neighbours": 2, "spins": "parallel", "J_meV": 1.54}, {"pair": "Pd–Pd", "distance_Å": 5.64, "neighbours": 4, "spins": "opposed", "J_meV": -0.07}, {"pair": "Pd–Pd", "distance_Å": 6.1, "neighbours": 2, "spins": "parallel", "J_meV": -0.07}, {"pair": "Pd–Pd", "distance_Å": 6.41, "neighbours": 4, "spins": "opposed", "J_meV": -2.51}]}, "structure": {"cell": {"a": 6.096, "b": 6.227, "c": 9.413}, "sites": [["Na", "4e", 0, 0.25, 0.6407], ["Pd", "4c", 0.25, 0.25, 0.25], ["Pt", "4a", 0, 0, 0], ["O", "8h", 0, 0.0361, 0.213], ["O", "8i", 0.2118, 0.25, 0.0046]], "relaxed_in": "r²SCAN", "starting_structure": "a calculated one from the Alexandria database"}, "ground_state": {"method": "r²SCAN", "program": "dft", "energy_above_hull_meV_per_atom": 22, "magnetic_order": "antiferromagnetic"}, "notes_on_the_results": {"notes": ["They are fitted to E = −Σ J e·e over pairs of unit vectors, so a positive J favours parallel spins. There are 7 couplings, out to 6.9 Å, which take in those of longer bonds. Of the couplings, 3 are too small to tell from none, and taken as none. The fit misses the energies by 0.03 meV per spin, where those energies span 13 meV per spin.", "All of one atom's couplings add up to: Pd +13.3 meV. In such a sum each counts as positive where it favours this order. In the model, parallel spins lie 10 meV per spin above this order, with the structure held.", "In the model this order is stable against every small turn, so no spiral, canting or other order lies lower.", "The remaining notes are on the crystal's structure and ground state.", "Without a U, the gap in r²SCAN of a compound with moments on an open d shell can be several times too narrow."]}, "run_times": {"this_property": ["r²SCAN single point, 14 runs (spin-polarised): from 10 s (14 atoms, 5×5×5 k-mesh) to 44 s (28 atoms, 63 k-points) on 16 vCPUs (Intel Xeon), summing to 5.4 min.", "r²SCAN single point (14 atoms, 5×5×5 k-mesh, spin-polarised): 16 s on 4 vCPUs (Intel Xeon).", "UppASD, classical Heisenberg Monte Carlo temperature scan with the model's ground state and spin waves (4 spins and 24 couplings per cell, supercells of some thousands of spins): 24 s on 16 vCPUs (AMD EPYC).", "Together these used 93 vCPU-minutes."]}}